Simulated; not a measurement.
{"formula": "LiBiO3", "space_group": "Pccn", "property": "band gap under pressure", "method": {"name": "r²SCAN, from cells of slightly less and more volume with the shape and atoms relaxed, at 0 K", "program": "dft", "known_error": "In our tests of r²SCAN on nine mostly stiff crystals without moments, the gap's dE/d ln V was on average 1.0 eV from the measured one and its dE/dP 7 meV per GPa, though a soft crystal's error per GPa can be many times that."}, "notes": ["The slopes leave out spin–orbit coupling, which can change them."], "caution": "The crystal's structure or ground state is in some doubt; see the notes after the results.", "structure": {"cell": {"a": 4.935, "b": 8.858, "c": 10.748}, "sites": [["Li", "8e", -0.0009, 0.2113, 0.0953], ["Bi", "8e", 0.0039, 0.5859, 0.1367], ["O", "4c", 0.25, 0.25, 0.4483], ["O", "4d", 0.25, 0.75, 0.2205], ["O", "8e", 0.1917, 0.5942, 0.958], ["O", "8e", 0.2213, 0.0825, 0.1998]], "relaxed_in": "r²SCAN", "starting_structure": "a calculated one from the Materials Project"}, "values": {"gap_slope_with_pressure_meV_per_GPa": 53.6, "gap_slope_with_log_volume_eV": -5.18, "least_direct_gap_slope_with_log_volume_eV": -5.18, "hydrostatic_bulk_modulus_GPa": 96.7}, "ground_state": {"method": "r²SCAN", "program": "dft", "energy_above_hull_meV_per_atom": 0, "band_gap_eV": 0.72, "band_gap_with_spin_orbit_eV": 0.75, "magnetic_order": "none"}, "notes_on_the_results": {"notes": ["With 2% less and more volume (steps of 0.02 in ln V), and the shape and atoms relaxed, the pressure changes by +2.01 and −1.86 GPa, which is a bulk modulus of 96.7 GPa. Each 1% of volume changes a by 0.50%, b by 0.22% and c by 0.28%.", "The r²SCAN gap changes by +105 meV when squeezed and by −103 meV when stretched, so dE/d ln V is −5.18 eV and dE/dP is 53.6 meV per GPa.", "The gap stays direct, so the least direct gap has nearly the same slope.", "The remaining notes are on the crystal's structure and ground state.", "The ground state's band edges weren't searched for again with spin–orbit coupling, so its gap with that may be too wide.", "At its size, the gap in r²SCAN is typically 20 to 40% too narrow, by our tests, and can be under half the real one."]}, "run_times": {"this_property": ["r²SCAN relaxation in a fixed cell, 6 runs (40 atoms, 90 k-points): from 13 s (2 steps) to 95 s (5 steps) on 16 vCPUs, summing to 5.6 min.", "r²SCAN single point with band energies, 3 runs (40 atoms, 60 k-points, bands at 52 k-points): 26 to 39 s each on 16 vCPUs (Intel Xeon), summing to 97 s.", "Together these used 1.9 vCPU-hours."]}}